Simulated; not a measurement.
{"formula": "Ta2RhPt", "space_group": "Cmmm", "property": "Bader charges", "method": {"name": "r²SCAN, with Bader's analysis of the density", "program": "our DFT code", "known_error": "In our tests on over 100 crystals, our DFT code's and VASP's mean charges of an element differed by 0.01 e in the median, and by about 0.3 e at most, in perchlorates, where our DFT code's match a calculation with all the electrons."}, "notes": ["A Bader charge is not an oxidation state: in a salt it's usually smaller, and in an alloy it also counts how the atoms share the space.", "Our own script averages the atoms' charges, and gives any maximum of the density on a bond between two like atoms of a non-metal or metalloid to those atoms.", "Electrons between the atoms, as in an electride, count as an atom's unless the density has a maximum there.", "The values leave out spin–orbit coupling."], "values": {"mean_charges_e": {"Ta": 1.12, "Rh": -0.93, "Pt": -1.31}, "mean_basin_volumes_Å3": {"Ta": 13.6, "Rh": 17.1, "Pt": 19.1}}, "structure": {"cell": {"a": 5.639, "b": 7.974, "c": 2.82}, "sites": [["Ta", "4e", 0.25, 0.25, 0], ["Rh", "2c", 0.5, 0, 0.5], ["Pt", "2d", 0, 0, 0.5]], "relaxed_in": "r²SCAN", "starting_structure": "a calculated one from the Alexandria database"}, "ground_state": {"method": "r²SCAN", "program": "our DFT code", "energy_above_hull_meV_per_atom": 21, "magnetic_order": "none"}, "notes_on_the_results": {"notes": ["The remaining notes are on the crystal's structure and ground state.", "The crystal lies 21 meV per atom above another structure of this formula, one from Alexandria in space group P4/mmm."]}, "run_times": {"this_property": ["Our DFT code, r²SCAN single point with Bader charges (4 atoms, 3,264 k-points): 38 s on 4 vCPUs (Intel Xeon)."]}}